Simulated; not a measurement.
{"formula": "KInSbH", "space_group": "R3m", "property": "relaxed structure and formation energy", "method": {"name": "r²SCAN+rVV10", "program": "dft"}, "notes": ["A learned potential took the relaxation's first steps, and DFT finished it. No distortion of lower symmetry was looked for, except any that an order of spins or orbitals brings, so the crystal may be unstable against one.", "The values with spin–orbit coupling rest on a further run, with no atom moved. All the others leave it out.", "The hull is built from a list of measured and predicted phases of these elements, in the same method. Most of those were relaxed by a learned potential and then loosely by DFT, which in a few left the potential's cell as it was.", "The formation energy leaves out zero-point energy, which matters with so much hydrogen.", "The formation energy is relative to bcc K, fcc In, rhombohedral Sb and H₂ molecules.", "The gap in r²SCAN+rVV10 is typically 20 to 30% too narrow, by our tests.", "With spin–orbit coupling a gap in r²SCAN+rVV10 is usually too narrow, so it needn't be nearer the real one than the gap without."], "structure": {"cell": {"a": 4.543, "c": 19.223}, "sites": [["K", "3a", 0, 0, 0], ["In", "3a", 0, 0, 0.4807], ["Sb", "3a", 0, 0, 0.2019], ["H", "3a", 0, 0, 0.386]], "relaxed_in": "r²SCAN+rVV10", "before_relaxation": {"source": "a calculated one from the Alexandria database", "space_group": "R3m", "cell": {"a": 4.595, "c": 19.49}, "sites": [["K", "3a", 0, 0, 0], ["In", "3a", 0, 0, 0.4804], ["Sb", "3a", 0, 0, 0.2017], ["H", "3a", 0, 0, 0.3858]]}}, "values": {"formation_energy_eV_per_atom": -0.365, "energy_above_hull_meV_per_atom": 24, "cohesive_energy_eV_per_atom": 2.54, "band_gap_eV": 1.25, "gap_is_direct": false, "least_direct_gap_eV": 1.26, "density_g_per_cm3": 4.01, "volume_Å3_per_atom": 28.63, "magnetic_order": "none", "formation_energy_with_spin_orbit_eV_per_atom": -0.367, "band_gap_with_spin_orbit_eV": 1.04, "least_direct_gap_with_spin_orbit_eV": 1.05, "dimensions_of_bonding": 3, "is_polar": true, "nearest_neighbours_Å": {"In–H": 1.82, "K–H": 2.81, "In–Sb": 2.82}, "neighbours": {"K": "3 H at 2.81 Å and 3 Sb at 3.64 Å [1 more Sb at 3.88 Å]", "In": "1 H at 1.82 Å and 3 Sb at 2.82 Å [InHSb₃ tetrahedron]", "Sb": "3 In at 2.82 Å and 3 K at 3.64 Å [1 more K at 3.88 Å]", "H": "1 In at 1.82 Å and 3 K at 2.81 Å [HInK₃ tetrahedron]"}, "shortest_distances_of_other_pairs_Å": {"K–In": 3.86}, "lowest_mixture_of_other_formulas": [{"formula": "KInSb", "space_group": "C2/m", "share_of_atoms": 0.75, "formation_energy_eV_per_atom": -0.501, "structure_is_from": "Alexandria"}, {"formula": "H2", "space_group": "I4/mmm", "share_of_atoms": 0.25, "formation_energy_eV_per_atom": -0.004, "structure_is_from": "the Materials Project"}], "energy_above_that_mixture_meV_per_atom": 12}, "notes_on_the_results": {"notes": ["The crystal lies 24 meV per atom above another structure of this formula, one from our own calculations in space group P3m1. That structure has a formation energy of −0.389 eV per atom and 27.2 Å³ per atom, and is listed with 4 atoms in its primitive cell. On its own mesh of k-points, that structure's gap is 1.2 eV in r²SCAN+rVV10.", "No moments survive from a start with parallel spins.", "The band gap is indirect, from Γ to the zone-boundary point k = (0, 0, 1.5). The least direct gap lies at the zone-boundary point k = (0, 0, 1.5). Here k is in the reciprocal axes of the conventional cell."], "on_the_method": {"known_error": "On compounds with a large volume per atom in our tests, it missed measured formation enthalpies by 0.06 eV per atom and volumes by 1.7% on average. Its competing phases and elements may have used any of our builds. Put on one zero, their energies agreed within 0.13 meV per atom in nine of ten, but about one magnetic run in fifty ended in another state."}}, "run_times": {"relaxation_and_ground_state": ["The learned potential PET-MAD, first guess at the structure, which DFT may not use (4 atoms): 15 s on 4 vCPUs (AMD EPYC).", "r²SCAN+rVV10 single point, 3 runs (4 atoms): from 5 s (49 k-points) to 6 s (320 k-points) on 4 vCPUs (Intel Xeon), summing to 17 s.", "r²SCAN+rVV10 relaxation (4 atoms, 108 k-points, 6 steps): 10 s on 4 vCPUs (Intel Xeon).", "r²SCAN+rVV10 single point with band energies, 2 runs (4 atoms, 108 k-points): 6 s (bands at 14 k-points) and 12 s (bands at 68 k-points) on 4 vCPUs (Intel Xeon).", "r²SCAN+rVV10+SOC single point with band energies (4 atoms, 49 k-points, bands at 10 k-points): 9 s on 4 vCPUs (Intel Xeon).", "r²SCAN+rVV10+SOC single point with band energies (4 atoms, 49 k-points, with a search for the band edges over many further k-points): 11 s on 16 vCPUs (Intel Xeon).", "Together these used 7.5 vCPU-minutes."]}}